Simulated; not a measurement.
{"formula": "BaSrHfZrO6", "space_group": "P2_1", "property": "second-order optical susceptibility", "method": {"name": "r²SCAN perturbation theory to third order, for the electrons at low frequency with the ions held", "program": "The DFT code, with our own scripts for the figures over directions", "known_error": "In our tests on 17 crystals with gaps over 1.5 eV in r²SCAN, a main entry was typically 15% from the one measured with infrared light and at worst 3 times it, in NaNO₂, and small entries were far rougher."}, "notes": ["The response has local fields but no excitons, and keeps r²SCAN's own gap, which is about 4.2 eV on its k-mesh, though a mesh can miss the band edges.", "d is half of χ⁽²⁾, in Voigt's notation with x, y and z along a, b and c. Symmetry, and Kleinman's at low frequency, gives the entries that aren't listed, and all change sign in the inverted crystal.", "A powder's d is Kurtz and Perry's root mean square over orientations, which ignores phase matching. The largest d is a size, without its sign.", "Miller's ratio is the powder's d over the cube of the mean linear susceptibility.", "The values leave out spin–orbit coupling.", "The remaining notes are on the crystal's structure and ground state.", "The gap in r²SCAN is typically 20 to 30% too narrow, by our tests."], "values": {"powder_d_pm_per_V": 0.15, "largest_d_with_pump_and_harmonic_polarised_alike_pm_per_V": 0.26, "light_polarised_for_that_d": "at θ = 47° from z and φ = 90° from x", "d_pm_per_V": {"d22": 0.2, "d23": 0.18, "d16": -0.08, "d14": 0.0}, "refractive_indices_for_light_polarised": {"at θ = 1° from z and φ = 0° from x": 2.067, "along b": 2.068, "at θ = 89° from z and φ = 180° from x": 2.08}, "miller_ratio_pm_per_V": 0.004}, "structure": {"cell": {"a": 5.881, "b": 5.869, "c": 8.274, "beta": 90.02}, "sites": [["Ba", "2a", 0.2453, 0, 0.0001], ["Sr", "2a", 0.2508, 0.9831, 0.4999], ["Hf", "2a", 0.2495, 0.4947, 0.2545], ["Zr", "2a", 0.2494, 0.4946, 0.7454], ["O", "2a", 0.0105, 0.7582, 0.7702], ["O", "2a", 0.0123, 0.7567, 0.2298], ["O", "2a", 0.186, 0.504, 0.4993], ["O", "2a", 0.293, 0.4949, 0.0012], ["O", "2a", 0.4876, 0.2353, 0.286], ["O", "2a", 0.4898, 0.2335, 0.714]], "relaxed_in": "r²SCAN", "starting_structure": "a calculated one from the Materials Project"}, "ground_state": {"method": "r²SCAN", "program": "dft", "energy_above_hull_meV_per_atom": 12, "magnetic_order": "none"}, "notes_on_the_results": {"notes": ["The remaining notes are on the crystal's structure and ground state.", "An estimate puts this formula's other structure higher. It rests on a stored DFT result in the DFT code's r²SCAN+rVV10, shifted by a fit to the scale of the DFT code's r²SCAN. Only the shift depends on a structure that a learned potential relaxed."]}, "run_times": {"this_property": ["r²SCAN DFPT Raman tensors and χ⁽²⁾ with their ground state (20 atoms, 18 k-points, 48-point k-mesh for the density and further k-points of its own for the field's response): 1.8 min on 16 vCPUs (AMD EPYC)."]}}